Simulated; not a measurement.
{"title": "HCl splitting its H–Cl bond, from starts over AlF and O, on amorphous Al₂O₃ with 7.2 F per nm², at site 2", "sort": "a cation's further halogenation", "process": "chemical etching, by neutral molecules or atoms in a vacuum, with no ions, light or solvent", "equation": "*AlF + HCl(g) → *AlF–Cl + H (on 1 O)", "notation": "A star marks an atom that is bound to the rest of the solid, a dot a dangling bond, and (g) one molecule or atom in the gas. A cation is written with every halogen that touches it, shared ones included, and without its other anions, so that isn't its valence.", "surface": "amorphous Al₂O₃ with 7.2 F per nm². The values are those of this slab's site 2 alone, and a glass's other sites can differ widely, even with the same formula.", "molecules": ["HCl, hydrogen chloride"], "series": [{"series": "A molecule parts over two of the surface's atoms (the proton's relay: none; the surface: amorphous Al₂O₃ with 7.2 F per nm²; the site: 2; the cation's halogens: F; the atoms to which its halves are drawn: Al and O)", "what_changes": "the etchant", "here": "HCl"}, {"series": "A molecule parts over two of the surface's atoms (the etchant: HCl; the proton's relay: none; the cation's halogens: F; the atoms to which its halves are drawn: a cation and O)", "what_changes": "the surface and its site", "here": "amorphous Al₂O₃ with 7.2 F per nm²; site 2, Al and O"}], "method": {"slab": "The slab was cut from a glass that the learned potential PET-MAD-S 1.6 quenched from the melt, and that r²SCAN+rVV10 relaxed to zero stress. Its lower part is held, and carries three split water molecules. That potential placed the water, and annealed the slab, and r²SCAN+rVV10 then chose among several forms. The top's F atoms took the places of the hydroxyls from four split water molecules. For this record DFT relaxed all but the 52 held atoms of the slab's 103 (Al₃₆H₆O₅₃F₈), in a periodic cell of 10.36 by 10.70 Å at 90° (1.11 nm²) that is 25 Å high. The cell's sides and the held atoms' places were set beforehand, with our DFT code, another plane-wave PAW code.", "dft": "Plane-wave PAW DFT in VASP 6.6.1, with a cutoff of 500 eV, the Γ point alone, Gaussian smearing of 0.01 eV and a dipole correction. Each gas is one molecule in a box, at the same cutoff. The PAW datasets are VASP's Al, Cl_h, F_GW_new, H_GW and O_GW_new, whose projectors are applied in real space on slabs. Structures were converged on r²SCAN+rVV10's own forces, to 0.03 eV/Å unless a doubt says otherwise, by our optimiser, in which a learned potential only chooses the next point. Each energy is then a single point from a fresh start, with its total moment held at a whole number. Where a closed shell on a slab had orbitals that polarise easily, or a narrow gap, a start with opposed moments was tried too, and a triplet if that won, if the gap was narrow or, in r²SCAN+rVV10, if one atom had filled and empty levels close together. A molecule with a small gap was tried at other total moments. Other methods began from r²SCAN+rVV10's moments, and on a slab kept an open shell's total. The lowest state is given, and that search can miss a lower one. The values in HSE06-D3(BJ), rev-vdW-DF2 and RPBE are such single points on r²SCAN+rVV10's structures, and not those methods' own minima or saddles. RPBE has no dispersion term, so can put a state that dispersion binds, as it does a large adsorbed molecule, far too high. Short launches in RPBE start each run, seed its spins, and print the charges of r²SCAN+rVV10's orbitals, which they then hold still. Their energies and forces, of which VASP can warn, aren't used. HSE06's exact exchange is on VASP's coarser grid (PRECFOCK = Fast), which by an estimate puts about 1% of such cases off by 0.02 to 0.05 eV, or over 10% of a small value.", "search": "Paths were searched with the potential PET-MAD (PET-MAD-S 1.6, learned from r²SCAN without spin), with D3(BJ) added. From 6 choices of reacting atoms it relaxed 97 poses with the bonds half made, tried to climb from 5 of them to saddles, and drove the bonds from 10 other starts, and found 10 paths, repeats included. The choices were of these sorts: over two bonded atoms; over two atoms that aren't bonded. 5 of the lowest paths were then tried in DFT. The record gives one that runs downhill from the gas if there is one, and otherwise the lowest, preferring those without side reactions. Each saddle has a negative curvature in DFT, and was followed down on both sides. A lower path, or another reaction altogether, may exist. Any barrier between the gas and the path's start wasn't searched for in DFT. Beside those counts, a second search from 25 new starts, with another learned potential, offered DFT two further paths. The path that is given came from it.", "zero_point_terms": "They are harmonic, from the vibrations of 10 atoms at and around the reacting bonds, with all the others held. DFT's are from central differences of 0.03 Å, which soften the turning of an X–H, so that a free H₂'s or HF's reads up to about 200i cm⁻¹. "}, "known_errors": ["This sort of step hasn't been checked against measurements. Where 17 saddles from the same search were set against experiments, mostly for small molecules on silicon and metals, r²SCAN+rVV10's energy from the gas was off by 0.38 eV on average (70% of their mean size), and too low in 16. These checks, and any counts of repeated searches, are from calculations in our DFT code, another code. The quickest 26 of 28 steps that were searched afresh in both codes had the same sort of outcome, though in one a search found only a part of the path. Their r²SCAN+rVV10 barriers and other energies differed by a mean 0.018 eV (under 2%), and by at most 0.05 eV but for two reaction energies (0.13 and 0.28 eV), whose searches probably found different products. The other 2 weren't compared.", "In a random 44 steps with a whole barrier, a harder search from another seed moved that by a mean 0.04 eV (3%), and lowered no highest saddle by over 0.05 eV, but in two it found only a barrier 0.3 or 0.5 eV (5 or 48%) higher. Of eight with a partial or stray path, it lowered one by 1.05 eV (75% of those barriers' mean). Of 11 with no barrier, it gave a saddle in one. ", "Energies are electronic ones, extrapolated to no smearing, with no zero-point, thermal or entropy terms and no spin–orbit coupling. They hold for this slab and coverage, and the slab's size wasn't varied for this case."], "doubts": ["This is one patch of 1.1 nm² of one glass, whose sites differ from each other and from other patches'.", "Some of these results are doubtful; see the notes after them."], "reacting_bonds": {"mechanism_searched": "The molecule's Cl goes to Al. Its H is drawn towards O, but may end elsewhere.", "site_and_mechanism": "over two bonded atoms", "bonds_to_form": ["Al89–Cl104"], "bonds_to_break": ["Cl104–H105"], "pairs_that_the_search_drew_together": ["O78–H105"], "bonds_free_to_break_or_stay": ["Al89–O78"]}, "outcome": "One saddle was found on the path.", "values": [{"quantity": "barrier", "definition": "The energy of the saddle less that of the adsorbed complex. The path itself starts 0.08 eV above the latter, and no barrier between those two was calculated.", "eV": {"r²SCAN+rVV10": 0.4, "HSE06-D3(BJ)": 0.44, "rev-vdW-DF2": 0.41, "RPBE": 0.48}, "agreement": "The slab's 3 methods with dispersion span 0.04 eV, or 10% of r²SCAN+rVV10's value.", "zero_point_term_to_add_eV": {"r²SCAN+rVV10": -0.06}}, {"quantity": "saddle's energy from the gas", "definition": "The energy of the saddle less that of the reactants apart. It's negative where the saddle lies below the gas's level.", "eV": {"r²SCAN+rVV10": -0.28, "HSE06-D3(BJ)": -0.23, "rev-vdW-DF2": -0.23, "RPBE": 0.21}, "agreement": "The slab's 3 methods with dispersion agree on the sign, and span 0.05 eV, or 18% of r²SCAN+rVV10's value. RPBE, without dispersion, has the opposite sign to r²SCAN+rVV10.", "zero_point_term_to_add_eV": {"r²SCAN+rVV10": 0.0}}, {"quantity": "reverse barrier", "definition": "The energy of the saddle less that of the path's end.", "eV": {"r²SCAN+rVV10": 0.87, "HSE06-D3(BJ)": 0.91, "rev-vdW-DF2": 0.88, "RPBE": 1.17}, "agreement": "The slab's 3 methods with dispersion span 0.04 eV, or 5% of r²SCAN+rVV10's value.", "zero_point_term_to_add_eV": {"r²SCAN+rVV10": -0.13}}, {"quantity": "adsorption energy", "definition": "The energy of the adsorbed complex less that of the reactants apart. It's negative where the gas binds, before it reacts. Only places near the reacting sites were searched.", "eV": {"r²SCAN+rVV10": -0.68, "HSE06-D3(BJ)": -0.67, "rev-vdW-DF2": -0.64, "RPBE": -0.28}, "agreement": "The slab's 3 methods with dispersion agree on the sign, and span 0.04 eV, or 6% of r²SCAN+rVV10's value. RPBE, without dispersion, has the same sign as r²SCAN+rVV10.", "zero_point_term_to_add_eV": {"r²SCAN+rVV10": 0.06}}, {"quantity": "reaction energy", "definition": "The energy of the path's end less that of the reactants apart. It's negative where the step releases energy. The product is the minimum in which this path ends, and may not be the lowest.", "eV": {"r²SCAN+rVV10": -1.15, "HSE06-D3(BJ)": -1.14, "rev-vdW-DF2": -1.11, "RPBE": -0.97}, "agreement": "The slab's 3 methods with dispersion agree on the sign, and span 0.04 eV, or 3% of r²SCAN+rVV10's value. RPBE, without dispersion, has the same sign as r²SCAN+rVV10.", "zero_point_term_to_add_eV": {"r²SCAN+rVV10": 0.13}}], "rate_constants": {"about": "log₁₀ of rates in s⁻¹ over one saddle at one site, by harmonic transition-state theory. Each takes its method's energies, and r²SCAN+rVV10's quantum vibrations of the atoms that the zero-point terms cover, with those under 50 cm⁻¹ raised to that. The spread is that of the methods with dispersion. It isn't the whole error, since tunnelling, other paths, anharmonic motion and the other atoms' entropy are left out. None is given where a barrier is too low for the theory, or from a molecule that the method binds by under 3kT. They haven't been checked against measurements, and aren't rates of growth or etching.", "tables": [{"of": "From the gas over the saddle. It's for a free site and an ideal gas at 1 Torr, and holds while adsorbed molecules mostly desorb again. None is given where they would mostly fill the site.", "rates": [{"celsius": 250, "log10_per_second": {"r²SCAN+rVV10": null, "HSE06-D3(BJ)": 4.8, "rev-vdW-DF2": 4.9, "RPBE": 0.7}}, {"celsius": 600, "log10_per_second": {"r²SCAN+rVV10": 4.3, "HSE06-D3(BJ)": 4.1, "rev-vdW-DF2": 4.1, "RPBE": 1.6}, "spread_in_decades": 0.2}]}, {"of": "From the adsorbed complex over the saddle. The molecule can desorb instead, so this doesn't rank gases by how readily they react.", "rates": [{"celsius": 25, "log10_per_second": {"r²SCAN+rVV10": 6.9, "HSE06-D3(BJ)": 6.1, "rev-vdW-DF2": 6.8, "RPBE": 5.5}, "spread_in_decades": 0.8}, {"celsius": 250, "log10_per_second": {"r²SCAN+rVV10": 9.5, "HSE06-D3(BJ)": 9.1, "rev-vdW-DF2": 9.4, "RPBE": 8.7}, "spread_in_decades": 0.4}, {"celsius": 600, "log10_per_second": {"r²SCAN+rVV10": 10.9, "HSE06-D3(BJ)": 10.6, "rev-vdW-DF2": 10.9, "RPBE": null}, "spread_in_decades": 0.3}]}, {"of": "Backwards from the path's end over the saddle.", "rates": [{"celsius": 25, "log10_per_second": {"r²SCAN+rVV10": -0.4, "HSE06-D3(BJ)": -1.1, "rev-vdW-DF2": -0.5, "RPBE": -5.5}, "spread_in_decades": 0.7}, {"celsius": 250, "log10_per_second": {"r²SCAN+rVV10": 5.0, "HSE06-D3(BJ)": 4.6, "rev-vdW-DF2": 4.9, "RPBE": 2.1}, "spread_in_decades": 0.4}, {"celsius": 600, "log10_per_second": {"r²SCAN+rVV10": 7.9, "HSE06-D3(BJ)": 7.6, "rev-vdW-DF2": 7.8, "RPBE": 6.1}, "spread_in_decades": 0.3}]}]}, "notes": ["A separate search over sites and conformers found no product of this equation alone that lies more than 0.05 eV below this path's."], "states": {"about": "All of these are r²SCAN+rVV10's, unless a key names another method. An atom's number is its place in the cell, and a bonded neighbour is any atom within about 1.3 times the sum of the covalent radii, which at a saddle can be a mere contact. Energies count from the surface before the step, with any arriving gas far away. An imaginary wavenumber is from DFT's curvature along a direction that the optimiser's model gave, so its size is roughly a lower limit. Stiff vibrations are the harmonic ones above 1300 cm⁻¹, of the atoms around the reacting bonds alone. A slab's gap and edges are those of the whole thin slab at its k-points, surface states and underside included, so they aren't the material's own. Where a molecule has no bound empty level, its LUMO is a state of its box. The dipole is the whole cell's, and is positive where its positive end is on top. Bader's charges are from VASP's smooth valence density, in basins that critic2 found, and in tests lay up to 0.23 e from those of our DFT code (about 6% of Si's, and 10% of H's). ", "in_order": [{"state": "the surface before the step", "is": "a minimum", "lengths_Å": {"Al89–O78": 1.88}, "bonded_neighbours_Å": {"O78": "Al72 1.76, Al65 1.80, Al89 1.88", "Al89": "F71 1.78, O81 1.80, O78 1.88, O90 1.88, O56 1.88"}, "bader_charges_e": {"O78": -1.65, "Al89": 2.52}, "gap_eV": {"r²SCAN+rVV10": 4.48, "HSE06-D3(BJ)": 5.53}, "band_edges_from_the_vacuum_eV": {"r²SCAN+rVV10": {"highest_filled": -8.39, "lowest_empty": -3.91}, "HSE06-D3(BJ)": {"highest_filled": -9.28, "lowest_empty": -3.74}}, "dipole_e_Å": -1.36}, {"state": "the arriving gas", "is": "a molecule of HCl", "lengths_Å": {"Cl104–H105": 1.28}, "stiff_vibrations_per_cm": [2979], "bonded_neighbours_Å": {"Cl104": "H105 1.28", "H105": "Cl104 1.28"}, "bader_charges_e": {"Cl104": -0.3, "H105": 0.3}, "homo_lumo_gap_eV": {"r²SCAN+rVV10": 7.79, "HSE06-D3(BJ)": 8.3}}, {"state": "the adsorbed complex", "is": "a minimum off the path, the lowest that was found with the gas whole, which may lie at another site", "energy_eV": -0.68, "lengths_Å": {"Cl104–H105": 1.35, "Cl104–Al89": 2.48, "H105–F100": 1.57}, "stiff_vibrations_per_cm": [2091], "bonded_neighbours_Å": {"Al89": "F71 1.81, O81 1.83, O90 1.86, O78 1.92, O56 2.08, Cl104 2.48", "F100": "Al75 1.70", "Cl104": "H105 1.35, Al89 2.48", "H105": "Cl104 1.35"}, "bader_charges_e": {"Al89": 2.52, "F100": -0.82, "Cl104": -0.48, "H105": 0.47, "sum over the atoms from the gas": 0.0}, "gap_eV": {"r²SCAN+rVV10": 4.64, "HSE06-D3(BJ)": 5.68}, "dipole_e_Å": -1.35, "other_bonds_since_the_reactants": "Al84–F100 parted"}, {"state": "the path's start", "is": "a minimum", "energy_eV": -0.6, "lengths_Å": {"Al89–Cl104": 2.61, "Cl104–H105": 1.29, "O78–H105": 3.04, "Al89–O78": 1.9}}, {"state": "the saddle", "is": "a saddle", "energy_eV": -0.28, "lengths_Å": {"Al89–Cl104": 2.42, "Cl104–H105": 1.45, "O78–H105": 1.41, "Al89–O78": 2.08}, "angles_deg": {"H105–Cl104–Al89": 63, "O78–Al89–Cl104": 74}, "imaginary_wavenumber_per_cm": 505, "stiff_vibrations_per_cm": [1454], "bonded_neighbours_Å": {"O78": "Al72 1.79, Al65 1.85, Al89 2.08", "Al89": "F71 1.80, O81 1.81, O90 1.83, O56 2.04, O78 2.08, Cl104 2.42", "Cl104": "H105 1.45, Al89 2.42", "H105": "Cl104 1.45"}, "bader_charges_e": {"O78": -1.57, "Al89": 2.52, "Cl104": -0.55, "H105": 0.48, "sum over the atoms from the gas": -0.07}, "gap_eV": {"r²SCAN+rVV10": 4.52, "HSE06-D3(BJ)": 5.57}, "dipole_e_Å": -1.38}, {"state": "the path's end", "is": "a minimum", "energy_eV": -1.15, "lengths_Å": {"Al89–Cl104": 2.08, "Cl104–H105": 3.96, "O78–H105": 0.97, "Al89–O78": 3.05}, "stiff_vibrations_per_cm": [3653], "bonded_neighbours_Å": {"O78": "H105 0.97, Al72 1.83, Al65 1.86", "Al89": "O90 1.76, O81 1.82, F71 1.78, Cl104 2.08", "Cl104": "Al89 2.08", "H105": "O78 0.97"}, "bader_charges_e": {"O78": -1.49, "Al89": 2.48, "Cl104": -0.79, "H105": 0.66, "sum over the atoms from the gas": -0.13}, "gap_eV": {"r²SCAN+rVV10": 4.61, "HSE06-D3(BJ)": 5.51}, "dipole_e_Å": -1.45, "other_bonds_since_the_reactants": "O56–Al89 parted"}]}, "structures": {"about": "Positions in Å of the reacting groups and the atoms that hold them, with the vacuum along +z. The minima and saddles are r²SCAN+rVV10's. The slab is periodic in its plane, so two bonded atoms may be printed a cell apart.", "the path's start": "O56 8.62 5.90 13.53; Al65 5.14 5.95 14.38; F71 9.01 6.73 15.84; Al72 7.05 8.50 13.94; O78 6.49 7.06 14.78; O81 6.18 4.65 15.01; Al89 7.68 5.65 15.25; O90 8.71 4.09 15.40; Cl104 6.98 6.05 17.73; H105 7.40 7.26 17.68", "the saddle": "O56 8.60 5.89 13.55; Al65 5.10 5.90 14.37; F71 9.03 6.71 15.85; Al72 7.05 8.51 13.94; O78 6.41 7.11 14.86; O81 6.22 4.65 14.96; Al89 7.72 5.57 15.36; O90 8.76 4.06 15.42; Cl104 6.73 6.31 17.44; H105 6.41 7.08 16.26", "the path's end": "O56 8.62 5.92 13.43; Al65 5.03 5.87 14.42; F71 8.78 6.63 15.84; Al72 7.03 8.55 13.88; O78 6.00 7.39 14.85; O81 6.29 4.76 15.07; Al89 7.74 5.21 16.08; O90 8.81 3.94 15.49; Cl104 7.17 5.29 18.08; H105 5.64 7.94 15.57"}, "notes_on_the_results": {"doubts": ["On this path Al89 moves by 1.1 Å and parts from O78 and O56, so the values include pulling it from its site. The molecule may split more easily in another way."]}, "run_times": ["search for the step's paths with the learned potential PET-MAD and D3(BJ) (105 atoms): 1,756 s on 16 vCPUs (AMD EPYC).", "starts for a second search with the learned potential PET-MAD and D3(BJ) (105 atoms): 288 s on 8 vCPUs (AMD EPYC).", "searches for saddles and their ends with a learned potential, and not DFT (105 atoms): 176 s on one shared H100.", "single points on a second search's paths with the learned potential PET-MAD and D3(BJ) (105 atoms): 136 s on 4 vCPUs (AMD EPYC).", "r²SCAN+rVV10 relaxation in VASP, with the learned potential PET-MAD choosing the steps, 8 runs (103 to 105 atoms): 223 to 457 s each on 32 vCPUs (AMD EPYC, Intel Xeon).", "r²SCAN+rVV10 single point in VASP, after a rough start in RPBE, 11 runs (103 to 105 atoms): 183 to 279 s each on 32 vCPUs (AMD EPYC, Intel Xeon).", "r²SCAN+rVV10 relaxation of a molecule in VASP, with the learned potential PET-MAD choosing the steps (2 atoms): 57 s on 8 vCPUs (AMD EPYC).", "r²SCAN+rVV10 single point of a molecule in VASP, after a rough start in RPBE (2 atoms): 91 s on 8 vCPUs (AMD EPYC).", "r²SCAN+rVV10 search for saddles and their ends in VASP, with the learned potential PET-MAD choosing the steps (105 atoms): 4,414 s on 32 vCPUs (AMD EPYC).", "search for the lowest product with the learned potential PET-MAD and D3(BJ) (105 atoms): 352 s on 16 vCPUs (AMD EPYC).", "rev-vdW-DF2 single point of a molecule in VASP, after a rough start in RPBE (2 atoms): 48 s on 8 vCPUs (AMD EPYC).", "RPBE single point of a molecule in VASP, after a rough start in RPBE (2 atoms): 26 s on 8 vCPUs (AMD EPYC).", "HSE06-D3(BJ) single point of a molecule in VASP, after a rough start in RPBE (2 atoms): 37 s on 8 vCPUs (AMD EPYC).", "rev-vdW-DF2 single point in VASP, after a rough start in RPBE, 4 runs (103 to 105 atoms): 119 to 169 s each on 16 vCPUs (AMD EPYC).", "RPBE single point in VASP, after a rough start in RPBE, 4 runs (103 to 105 atoms): 113 to 171 s each on 16 vCPUs (AMD EPYC).", "HSE06-D3(BJ) single point in VASP, after a rough start in RPBE, 4 runs (103 to 105 atoms): 255 to 425 s each on 32 vCPUs (AMD EPYC).", "r²SCAN+rVV10 force constants by finite differences in VASP, 4 runs (103 to 105 atoms): 1,738 to 3,246 s each on 32 vCPUs (AMD EPYC).", "r²SCAN+rVV10 force constants by finite differences in VASP (2 atoms): 359 s on 8 vCPUs (AMD EPYC)."]}